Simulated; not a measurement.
{"formula": "CaMgIn2", "space_group": "Pnma", "property": "optical response and colour of a metal", "method": {"name": "r²SCAN", "program": "dft", "known_error": "In our tests on 21 metals, its reflectance near 633 nm missed the measured one by 4 percentage points in the median, but by 19 to 28 in copper, TiN and AuAl₂, and in an earlier test by 38 in VN."}, "notes": ["The spectrum is that of independent particles, without local fields or spin–orbit coupling. The free electrons' damping isn't calculated, but taken as 0.1 eV. The transitions between bands are smeared by 0.1 eV, and their lifetimes, which would smooth peaks and dips, are left out.", "A reflectance is a flat surface's at normal incidence, and the colour is that of its mirror reflection in daylight. They and ε are means over polarisations. The film is free-standing and has that mean ε, and the sunlight is AM1.5G. The sphere is far smaller than the wavelength, and a value for a range is a mean over photon energy.", "The lowest plasmon is taken as the first energy at which ε₁ rises through zero with an ε₂ under 2, or under 5 if that zero is sharp. The strongest peak of energy loss can lie far higher. Over 8 eV ε₁ often grazes zero, so the plasmon can be many eV wide, and another zero could have counted. Its energy hasn't been tested against measurement."], "values": {"unscreened_plasma_energy_of_free_electrons_eV": 2.99, "least_unscreened_plasma_energy_over_polarisations_eV": 2.61, "polarisation_of_plasmon_and_onset": "along a", "lowest_plasmon_eV": 11.35, "interband_onset_eV": null, "reflectance_percent": {"450 nm": 69, "550 nm": 70, "633 nm": 69, "650 nm": 69}, "permittivity_at_633_nm": {"ε1": -10, "ε2": 35}, "interband_ε2": {"0.5 eV": 52, "0.75 eV": 35, "1 eV": 34, "1.25 eV": 42, "1.5 eV": 46, "2 eV": 33, "3 eV": 12, "5 eV": 3.3}, "plasmonic_quality_−ε1/ε2_at_633_nm": 0.29, "colour_CIELAB": {"L*": 87, "a*": -1, "b*": 1, "C*": 1}, "sunlight_absorbed_by_an_opaque_piece_percent": 35, "daylight_through_a_10_nm_film_percent": 14, "width_of_hyperbolic_range_eV": 0.0, "absorption_of_a_small_sphere_in_water_um2_per_um3": {"400 to 700 nm": 11, "700 to 1350 nm": 2.9}, "mean_interband_ε2_from_800_to_2500_nm": 40}, "structure": {"cell": {"a": 7.722, "b": 4.75, "c": 11.337}, "sites": [["Ca", "4c", 0.2149, 0.25, 0.1769], ["Mg", "4c", 0.4515, 0.25, 0.9053], ["In", "4c", 0.0699, 0.25, 0.8423], ["In", "4c", 0.2878, 0.25, 0.4675]], "relaxed_in": "r²SCAN", "starting_structure": "a calculated one from the Alexandria database"}, "ground_state": {"method": "r²SCAN", "program": "dft", "energy_above_hull_meV_per_atom": 27, "magnetic_order": "none"}, "notes_on_the_results": {"notes": ["The free electrons' plasma energy is 2.99 eV (3.4 along a, 2.9 along b and 2.6 along c). The plasmon is given for light polarised along a, where the crystal conducts best. That polarisation's ε₁ first rises through zero at 0.46 eV, but with an ε₂ of 59 that is too damped to count as a plasmon. The lowest zero that is sharp, or has little loss, is the plasmon at 11.35 eV.", "Up to 8 eV, the mean ε₂ of the transitions between bands has a local peak of 46 at 1.5 eV. For light polarised along a, the ε₂ of the transitions between bands is already over 1 at 0.3 eV, the lowest energy that is looked at, so no onset is given. A clear window, in which it stays under 1 just above the plasmon, is looked for only where the plasmon lies under 5 eV.", "At 633 nm, by axis, ε is −17 + 26i along a, 0.49 + 45i along b and −14 + 33i along c. Depending on the polarisation, it reflects 71% along a, 66% along b and 70% along c, a contrast of 6 points by the unrounded values.", "The absorption of a small sphere of it in water has no strong, clear peak between 0.5 and 5 eV, but rises to 153 μm² per μm³ by 5 eV. The sphere's plasmon needs ε₁ near −3.5 and a small ε₂.", "From 1.37 eV to 1.96 eV, ε₁ is negative for one polarisation and positive for another, and that is the widest of several such stretches. But to count as hyperbolic it has to be larger in size than ε₂ in both, and no such range is 0.05 eV wide. Within that stretch it comes nearest at 1.64 eV, where ε is −16 + 47i along a, 13 + 39i along b and −1.8 + 43i along c."]}, "run_times": {"this_property": ["r²SCAN single point with independent-particle optics (16 atoms, 144 k-points, 72-point k-mesh for the optics, 228 bands, k·p interpolation between the k-points): 3.2 min on 4 vCPUs (AMD EPYC)."]}}